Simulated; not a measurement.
{"formula": "In3OCl7", "space_group": "P3m1", "property": "band gap", "method": {"name": "HSE06, without phonons or spin–orbit coupling, but for the values that name the coupling", "program": "dft", "known_error": "In our tests on crystals other than halides to which it gave 4 to 6 eV, HSE06 missed 14 measured band gaps by 0.4 eV on average, nearly always too narrow, and 28 edges of absorption by as much, either way."}, "values": {"band_gap_eV": 4.21, "gap_type": "direct", "valence_top_at": "Γ", "conduction_bottom_at": "Γ", "least_direct_gap_eV": 4.21, "band_gap_with_spin_orbit_eV": 4.2}, "structure": {"cell": {"a": 7.192, "c": 5.832}, "sites": [["In", "3d", 0.1555, 0.8445, 0], ["O", "1a", 0, 0, 0.141], ["Cl", "1b", "1/3", "2/3", 0.7481], ["Cl", "3d", 0.4979, 0.5021, 0.2336], ["Cl", "3d", 0.8325, 0.1675, 0.7341]], "relaxed_in": "r²SCAN+rVV10", "starting_structure": "a calculated one from the Alexandria database"}, "ground_state": {"method": "r²SCAN+rVV10", "program": "dft", "energy_above_hull_meV_per_atom": 62, "band_gap_eV": 3.35, "magnetic_order": "none"}, "notes_on_the_results": {"notes": ["The gap with spin–orbit coupling is HSE06's, less the 0.01 eV that the coupling takes from the gap in r²SCAN on this structure."]}, "run_times": {"this_property": ["HSE06 single point with band energies (11 atoms, 36 k-points, bands at 3 k-points): 30 s on 16 vCPUs (Intel Xeon).", "r²SCAN single point, 2 runs (11 atoms): 12 s (48 k-points) and 18 s (189 k-points) on 4 vCPUs (Intel Xeon).", "r²SCAN single point with band energies, 2 runs (11 atoms, 48 k-points): 17 s (bands at 16 k-points) and 27 s (bands at 54 k-points) on 4 vCPUs (Intel Xeon).", "r²SCAN+SOC single point with band energies (11 atoms, 48 k-points, with a search for the band edges over many further k-points): 31 s on 16 vCPUs (Intel Xeon).", "Together these used 21 vCPU-minutes.", "Of these, the runs added for a study of the band edges with spin–orbit coupling (methods run: r²SCAN, r²SCAN+SOC) used 13 vCPU-minutes.", "A calculation may also rest on runs that weren't added for it."]}}